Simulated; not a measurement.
{"formula": "Nd3AgSiSe7", "space_group": "P6_3", "property": "phonon spectrum", "method": {"name": "harmonic phonons by finite displacements in r²SCAN+rVV10", "program": "Our DFT code for the forces and phonopy 4.13 for the interpolation, with our own scripts for the force constants and sums", "known_error": "In our tests of r²SCAN on insulators without moments, the highest optical frequency at Γ, without any longitudinal shift, was typically 1.3% from the measured one (91 crystals) and the entropy at 298 K 1.2% (62), with nine in ten within about 6 and 4%, but one soft polar mode was 30% too low."}, "notes": ["The force constants are from frozen waves at 4 distinct wavevectors, on a superlattice that is at least 12 Å across.", "The LO–TO splitting is from Born charges and ε∞ found by perturbation theory in our DFT code with r²SCAN.", "The optical frequencies at Γ are without the shift of the longitudinal modes.", "The sums over the modes are given whether or not the crystal survives to each temperature, and leave out anharmonicity and thermal expansion.", "The sums also lack the part of the 4f electrons that are held in the core.", "An instability between the calculated wavevectors could be missed, as could a weak one to a uniform strain.", "The Debye temperature is that of a Debye spectrum with the same mean frequency, and can lie far from the usual one, which rests on the sound waves.", "The dispersion's lines are in the reciprocal axes of the conventional cell, and run from Γ up to the wave that doubles the primitive cell. A point with * is interpolated, which is least sure for the lowest branches, and can make a real mode imaginary. At ζ = 0 the longitudinal modes have their shift for that direction.", "Our tests of these vibrations against measurement had no crystal with a partly filled 4f shell in the core.", "The remaining notes are on the crystal's structure and ground state.", "Nd is calculated as trivalent, with its 4f electrons held in the core, so their moment and levels are left out. Its PAW file is pslibrary's, regenerated with an added f projector that was set by agreement with VASP.", "r²SCAN+rVV10 puts Cu's and Ag's filled d levels too high, so such a compound's gap is typically 0.6 to 1.1 eV too narrow, and can close."], "structure": {"cell": {"a": 10.673, "c": 6.009}, "sites": [["Ag", "2a", 0, 0, 0], ["Nd", "6c", 0.127, 0.358, 0.0452], ["Si", "2b", "1/3", "2/3", 0.6351], ["Se", "2b", "1/3", "2/3", 0.2614], ["Se", "6c", 0.0956, 0.2703, 0.5295], ["Se", "6c", 0.1081, 0.5855, 0.7837]], "relaxed_in": "r²SCAN+rVV10", "starting_structure": "a calculated one from the Materials Project"}, "values": {"has_imaginary_modes": false, "highest_frequency_cm-1": 456, "optical_frequencies_at_gamma_cm-1": [35, 46, 65, 65, 66, 66, 72, 72, 74, 78, 79, 79, 80, 80, 90, 90, 93, 93, 93, 94, 101, 101, 108, 108, 109, 116, 116, 118, 118, 120, 127, 132, 132, 132, 134, 134, 134, 141, 141, 142, 144, 144, 149, 149, 152, 152, 153, 153, 158, 175, 176, 182, 182, 183, 183, 190, 190, 208, 208, 210, 210, 223, 223, 395, 395, 406, 406, 441, 448], "highest_longitudinal_frequency_at_gamma_cm-1": 452, "frequencies_at_zone_boundary_cm-1": {"M": [30, 35, 39, 40, 47, 62, 63, 64, 68, 68, 68, 70, 75, 76, 79, 81, 84, 86, 86, 90, 91, 94, 98, 99, 103, 106, 112, 112, 114, 116, 116, 119, 120, 126, 126, 127, 133, 134, 137, 138, 139, 139, 143, 144, 146, 149, 150, 151, 156, 157, 160, 171, 172, 179, 183, 184, 186, 187, 190, 196, 206, 208, 209, 211, 223, 223, 395, 401, 406, 407, 443, 445], "A": [52, 52, 56, 56, 67, 67, 69, 69, 70, 70, 71, 71, 77, 77, 83, 83, 87, 87, 89, 89, 91, 91, 105, 105, 105, 105, 109, 109, 118, 118, 121, 121, 121, 121, 129, 129, 136, 136, 139, 139, 147, 147, 151, 151, 152, 152, 154, 154, 154, 154, 160, 160, 179, 179, 181, 181, 183, 183, 183, 183, 207, 207, 208, 208, 227, 227, 403, 403, 404, 404, 456, 456], "L": [57, 57, 59, 59, 66, 66, 67, 67, 70, 70, 72, 72, 77, 77, 82, 82, 86, 86, 88, 88, 92, 92, 101, 101, 105, 105, 111, 111, 118, 118, 122, 122, 125, 125, 132, 132, 135, 135, 140, 140, 143, 143, 146, 146, 148, 148, 153, 153, 160, 160, 162, 162, 173, 173, 179, 179, 183, 183, 190, 190, 207, 207, 208, 208, 227, 227, 403, 403, 404, 404, 454, 454]}, "dispersion_cm-1": {"(ζ, 0, 0)": {"ζ = 0": [0, 0, 0, 35, 46, 65, 65, 66, 66, 72, 72, 74, 78, 79, 79, 80, 80, 91, 91, 93, 93, 93, 94, 101, 104, 108, 108, 109, 116, 116, 118, 120, 120, 127, 132, 132, 134, 134, 134, 134, 141, 142, 144, 144, 144, 149, 149, 152, 152, 153, 158, 173, 175, 176, 182, 182, 183, 190, 190, 196, 208, 208, 210, 210, 223, 223, 395, 404, 406, 406, 441, 448], "ζ = 1/4*": [20, 21, 34, 37, 45, 59, 63, 64, 66, 70, 70, 73, 78, 79, 80, 82, 83, 87, 88, 92, 92, 95, 96, 100, 103, 105, 110, 111, 115, 117, 117, 118, 123, 127, 128, 129, 131, 135, 135, 138, 139, 141, 142, 144, 146, 149, 150, 151, 154, 154, 159, 172, 174, 178, 181, 184, 185, 189, 190, 196, 207, 208, 210, 211, 223, 223, 395, 402, 406, 406, 442, 447], "ζ = 1/2": [30, 35, 39, 40, 47, 62, 63, 64, 68, 68, 68, 70, 75, 76, 79, 81, 84, 86, 86, 90, 91, 94, 98, 99, 103, 106, 112, 112, 114, 116, 116, 119, 120, 126, 126, 127, 133, 134, 137, 138, 139, 139, 143, 144, 146, 149, 150, 151, 156, 157, 160, 171, 172, 179, 183, 184, 186, 187, 190, 196, 206, 208, 209, 211, 223, 223, 395, 401, 406, 407, 443, 445]}, "(ζ, ζ, 0)": {"ζ = 0": [0, 0, 0, 35, 46, 65, 65, 66, 66, 72, 72, 74, 78, 79, 79, 80, 80, 91, 91, 93, 93, 93, 94, 101, 104, 108, 108, 109, 116, 116, 118, 120, 120, 127, 132, 132, 134, 134, 134, 134, 141, 142, 144, 144, 144, 149, 149, 152, 152, 153, 158, 173, 175, 176, 182, 182, 183, 190, 190, 196, 208, 208, 210, 210, 223, 223, 395, 404, 406, 406, 441, 448], "ζ = 1/3*": [30, 41, 46, 46, 47, 47, 52, 68, 68, 73, 73, 75, 76, 76, 78, 80, 80, 83, 89, 89, 90, 95, 99, 99, 104, 109, 109, 113, 113, 113, 118, 118, 118, 123, 125, 130, 130, 135, 137, 137, 138, 142, 142, 144, 147, 147, 147, 156, 156, 156, 164, 164, 171, 182, 184, 184, 186, 186, 189, 198, 207, 207, 210, 210, 223, 223, 396, 403, 403, 408, 444, 444], "ζ = 1/2": [30, 35, 39, 40, 47, 62, 63, 64, 68, 68, 68, 70, 75, 76, 79, 81, 84, 86, 86, 90, 91, 94, 98, 99, 103, 106, 112, 112, 114, 116, 116, 119, 120, 126, 126, 127, 133, 134, 137, 138, 139, 139, 143, 144, 146, 149, 150, 151, 156, 157, 160, 171, 172, 179, 183, 184, 186, 187, 190, 196, 206, 208, 209, 211, 223, 223, 395, 401, 406, 407, 443, 445]}, "(0, 0, ζ)": {"ζ = 0": [0, 0, 0, 35, 46, 65, 65, 66, 66, 72, 72, 74, 78, 79, 79, 80, 80, 91, 91, 93, 93, 93, 94, 101, 101, 108, 108, 109, 116, 116, 118, 118, 120, 131, 132, 132, 134, 134, 134, 137, 141, 141, 144, 144, 149, 149, 150, 152, 153, 153, 158, 166, 176, 179, 182, 182, 183, 183, 190, 199, 208, 208, 210, 210, 223, 224, 395, 395, 406, 406, 448, 452], "ζ = 1/4*": [29, 31, 47, 54, 59, 63, 64, 70, 70, 71, 71, 76, 77, 77, 80, 82, 82, 89, 90, 92, 93, 93, 101, 102, 102, 108, 109, 110, 110, 117, 117, 121, 121, 125, 130, 131, 133, 135, 136, 139, 142, 145, 146, 149, 150, 153, 153, 153, 154, 157, 158, 159, 176, 180, 181, 182, 183, 185, 186, 193, 208, 208, 209, 209, 224, 227, 397, 398, 405, 406, 451, 454], "ζ = 1/2": [52, 52, 56, 56, 67, 67, 69, 69, 70, 70, 71, 71, 77, 77, 83, 83, 87, 87, 89, 89, 91, 91, 105, 105, 105, 105, 109, 109, 118, 118, 121, 121, 121, 121, 129, 129, 136, 136, 139, 139, 147, 147, 151, 151, 152, 152, 154, 154, 154, 154, 160, 160, 179, 179, 181, 181, 183, 183, 183, 183, 207, 207, 208, 208, 227, 227, 403, 403, 404, 404, 456, 456]}}, "density_of_states": {"bin_width_cm-1": 25, "percent_of_modes": [0, 3, 12, 16, 15, 17, 10, 10, 7, 2, 0, 0, 0, 0, 0, 1, 5, 1, 2]}, "mean_frequency_cm-1": 150, "mean_frequency_by_element_cm-1": {"Ag": 106, "Nd": 102, "Si": 366, "Se": 146}, "debye_temperature_of_the_mean_frequency_K": 288, "widest_gap_cm-1": 168, "branch_groups": [{"branches": 60, "range_cm-1": [0, 199], "kinetic_energy_percent": {"Se": 61, "Nd": 30}}, {"branches": 4, "range_cm-1": [206, 211], "kinetic_energy_percent": {"Se": 65, "Ag": 33}}, {"branches": 2, "range_cm-1": [223, 227], "kinetic_energy_percent": {"Se": 98}}, {"branches": 4, "range_cm-1": [395, 408], "kinetic_energy_percent": {"Si": 82, "Se": 17}}, {"branches": 2, "range_cm-1": [441, 456], "kinetic_energy_percent": {"Si": 84, "Se": 16}}], "zero_point_energy_meV_per_atom": 27.9, "vibrational_free_energy_meV_per_atom": {"50 K": 27, "100 K": 22, "200 K": -1, "298 K": -35, "600 K": -182, "1000 K": -437}, "vibrational_entropy_J_per_K_mol_atoms": {"50 K": 5.0, "100 K": 14.5, "200 K": 28.5, "298 K": 37.7, "600 K": 54.6, "1000 K": 67.2}, "isochoric_heat_capacity_J_per_K_mol_atoms": {"50 K": 9.6, "100 K": 17.5, "200 K": 22.2, "298 K": 23.6, "600 K": 24.6, "1000 K": 24.8}, "isochoric_specific_heat_at_298_K_J_per_g_K": 0.252, "mean_on_site_force_constant_N_per_m": {"Ag": 94, "Nd": 102, "Si": 245, "Se": 117}, "rms_displacement_along_one_axis_at_298_K_Å": {"Ag": 0.118, "Nd": 0.09, "Si": 0.087, "Se": 0.091}, "rms_displacement_along_one_axis_at_0_K_Å": {"Ag": 0.045, "Nd": 0.037, "Si": 0.047, "Se": 0.042}, "rms_displacement_by_axis_at_298_K_Å": {"Ag": {"c": 0.148, "perpendicular to c": 0.1}, "Nd": {"c": 0.089, "perpendicular to c": 0.09}, "Si": {"c": 0.078, "perpendicular to c": 0.091}, "Se": {"c": 0.091, "perpendicular to c": 0.092}}}, "ground_state": {"method": "r²SCAN+rVV10", "program": "our DFT code", "energy_above_hull_meV_per_atom": 0, "magnetic_order_without_4f_moments": "none"}, "notes_on_the_results": {"notes": ["The zone's boundary is listed only where a wave doubles the cell. The softest mode there has 81% of its kinetic energy on Ag and 13% on Se, and moves the atoms mostly along c. Ag moves furthest."]}, "run_times": {"this_property": ["Our DFT code, r²SCAN+rVV10 single point, 109 runs: from 30 s (24 atoms, 72 k-points) to 7.6 min (48 atoms, 36 k-points) on 16 vCPUs, summing to 4.3 h.", "Our DFT code, r²SCAN DFPT permittivity and Born charges with their ground state (24 atoms, 45 k-points, 288-point k-mesh for the field's response in a reduced basis): 28 min on 16 vCPUs (Intel Xeon).", "phonopy, phonon spectrum and thermal properties from given force constants (24 atoms): 4 s on 4 vCPUs (AMD EPYC).", "phonopy, phonon density of states from given force constants (24 atoms): 2 s on 4 vCPUs (AMD EPYC).", "phonopy, phonon dispersion from given force constants (24 atoms): 2 s on 4 vCPUs (AMD EPYC).", "Together these used 77 vCPU-hours."]}}